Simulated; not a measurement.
{"material": "amorphous Hf₈₁La₁₃Si₆ oxide", "family": "amorphous high-κ oxides", "design": {"base": "Hf", "second": "Si", "second_percent": 6, "third": "La", "third_percent": 13, "fourth": null, "fourth_percent": 0, "nitrogen": 0}, "nominal_atomic_percent": {"Hf": 27.6, "La": 4.43, "O": 65.93, "Si": 2.04}, "method": "One cell of this glass, which learned potentials quenched from the melt and DFT then relaxed. One cell's values scatter about the glass's. Springs kept the hot anions from pairing. So fast a quench leaves more disorder than a real glass has, and the composition may really crystallise or unmix. VASP then calculated the cells in r²SCAN+rVV10 at one k-point, without spin. A cell counts as relaxed if no force is over 0.15 eV/Å. A learned potential proposes how the ions follow a strain or a field, and directions in which it slides are pinned. That can leave one cell's modulus a fifth too high. The moduli are Voigt's averages, an upper bound. Neighbours are counted within 1.32 times the cation's usual distance to its three nearest anions, and their means are over the cations. The mean bond length averages each kind of bond's median. The formation energy is from the elements' crystals and molecules, whose runs had their own cutoff and k-meshes, with no correction. The electrons' responses are plain r²SCAN's. The spectrum is of independent electrons on a finer mesh, with the empty bands raised by HSE06's shift. Tauc's line is fitted where α is 30,000 to 200,000 per cm, and no gap is given where it ends well below the cells' lowest transitions. The index is at 633 nm, from ε∞ in a finite field, with that spectrum's dispersion.", "check_against_measurements": {"summary": "Against measurements on dense films and bulk glasses of oxides and oxynitrides, this method's mean error, and its root-mean-square error in a change, were: density 1% low and 5% (45 cases); Young's modulus 18% low and 21% (29 cases); index 1% high and 3% (34 cases); dielectric constant κ 3% low and 37% (76 cases); Tauc gap 13% low and 23% (31 cases, and 1 with no value). Over amorphous materials of all sorts, they were 1% high and 2% for 50 bond lengths, and 1% high and 13% for 53 coordination numbers. No formation energy or thermal conductivity was compared.", "properties": {"density": {"bar": "met", "least_change_taken_as_resolved": "12%"}, "Young's modulus": {"bar": "missed, with an error in a change of 21% (23% among films), against a bar of 11% and 64% for predicting no change", "least_change_taken_as_resolved": "26%"}, "refractive index": {"bar": "missed, with an error in a change of 4.1% among films, against a bar of 3.5% and 19% for predicting no change", "least_change_taken_as_resolved": "7%"}, "dielectric constant κ": {"bar": "missed, with an error in a change of 37% (45% among films), against a bar of 15% and 90% for predicting no change", "least_change_taken_as_resolved": "57%"}, "Tauc gap": {"bar": "missed, with an error in a change of 23%, against a bar of 9% and 39% for predicting no change", "least_change_taken_as_resolved": "26%"}, "mean bond length": {"bar": "missed, with an error in a change of 2.7% among films, against a bar of 2% and 22% for predicting no change", "least_change_taken_as_resolved": "4%"}, "mean coordination number": {"bar": "missed, with an error in a change of 13% (15% among films), against a bar of 10% and 69% for predicting no change", "least_change_taken_as_resolved": "17%"}}}, "atoms_in_the_cell": {"Hf": 28, "La": 4, "O": 66, "Si": 2}, "density_g_per_cm3": 8.516, "youngs_modulus_gpa": 126.747, "mean_coordination": 6.265, "mean_bond_length_angstrom": 2.143, "formation_energy_ev_per_atom": -3.697, "bulk_modulus_gpa": 116.368, "shear_modulus_gpa": 48.066, "failures": [], "structure_from_the_learned_potential": {"cubic_cell_side_angstrom": 10.921, "positions_angstrom": {"Hf": [[0.224, 1.565, 3.424], [6.474, 10.539, 9.872], [7.501, 5.498, 9.131], [10.683, 5.729, 8.625], [5.682, 7.149, 0.064], [5.016, 2.413, 9.337], [7.611, 2.746, 7.356], [3.577, 10.053, 7.95], [4.449, 3.324, 2.266], [2.927, 1.992, 5.541], [9.042, 10.769, 1.571], [8.717, 5.701, 5.963], [7.121, 3.18, 0.531], [9.592, 10.742, 6.302], [3.772, 8.984, 4.948], [5.428, 4.023, 5.539], [2.128, 5.662, 0.562], [6.76, 8.792, 6.309], [8.494, 3.437, 3.563], [10.534, 3.512, 0.774], [0.566, 8.922, 2.046], [5.495, 6.723, 3.776], [1.678, 0.628, 10.915], [9.471, 0.917, 9.362], [2.009, 3.113, 8.937], [8.911, 8.555, 9.151], [1.531, 8.405, 9.848], [10.888, 3.036, 6.5]], "La": [[3.777, 6.179, 7.719], [8.604, 6.491, 1.634], [6.446, 0.638, 3.802], [1.11, 5.15, 3.774]], "O": [[9.826, 4.096, 5.089], [2.279, 10.283, 1.663], [9.554, 1.76, 7.418], [7.073, 4.78, 6.935], [3.965, 6.324, 0.342], [7.278, 10.421, 2.088], [5.582, 2.568, 7.269], [3.14, 1.722, 9.92], [5.05, 3.479, 0.374], [4.226, 10.371, 3.489], [4.713, 8.731, 6.788], [9.892, 10.205, 8.209], [1.722, 2.001, 7.227], [6.606, 2.738, 2.466], [9.565, 8.659, 1.653], [3.788, 4.002, 8.848], [0.303, 9.986, 0.089], [2.1, 8.104, 5.918], [10.807, 6.512, 5.937], [3.543, 3.914, 6.076], [7.917, 7.405, 10.416], [3.304, 10.859, 6.114], [6.963, 5.26, 0.178], [7.593, 1.044, 8.573], [3.659, 7.406, 3.707], [10.592, 1.211, 5.335], [5.783, 6.449, 8.964], [9.414, 4.269, 7.547], [7.69, 10.504, 5.724], [5.19, 4.73, 3.568], [6.368, 7.158, 2.005], [7.335, 2.724, 5.233], [3.692, 1.482, 1.775], [7.907, 5.405, 4.027], [8.652, 4.09, 1.605], [2.053, 10.332, 9.239], [0.25, 5.498, 1.575], [1.321, 3.037, 4.816], [0.669, 1.748, 1.364], [5.437, 9.081, 10.655], [10.577, 3.432, 2.863], [0.392, 1.765, 9.668], [5.22, 6.09, 5.756], [10.593, 9.203, 5.695], [8.823, 6.684, 8.032], [1.638, 6.233, 9.514], [10.783, 7.818, 8.97], [9.692, 4.948, 10.146], [7.039, 3.483, 9.277], [6.201, 1.361, 10.78], [7.218, 9.184, 8.268], [3.196, 8.195, 8.757], [4.578, 2.294, 4.316], [5.792, 8.694, 4.528], [2.753, 4.46, 2.199], [1.02, 4.43, 7.658], [8.028, 7.532, 5.666], [8.996, 1.908, 0.242], [8.515, 10.255, 10.443], [2.143, 0.881, 3.836], [1.635, 7.698, 0.806], [10.702, 10.568, 2.887], [0.662, 7.722, 3.733], [8.952, 1.428, 3.086], [4.964, 0.303, 8.673], [1.356, 3.94, 10.674]], "Si": [[3.136, 0.295, 2.681], [0.567, 7.913, 5.385]]}}, "structure_relaxed_by_dft": {"cubic_cell_side_angstrom": 10.913, "positions_angstrom": {"Hf": [[0.219, 1.574, 3.422], [6.472, 10.528, 9.877], [7.504, 5.477, 9.119], [10.676, 5.73, 8.614], [5.685, 7.133, 0.063], [5.009, 2.409, 9.328], [7.601, 2.719, 7.35], [3.568, 10.049, 7.948], [4.448, 3.317, 2.265], [2.933, 1.99, 5.538], [9.058, 10.779, 1.555], [8.709, 5.698, 5.97], [7.114, 3.168, 0.524], [9.585, 10.745, 6.3], [3.776, 8.982, 4.943], [5.436, 4.024, 5.525], [2.12, 5.669, 0.55], [6.752, 8.795, 6.308], [8.479, 3.443, 3.563], [10.525, 3.517, 0.781], [0.564, 8.905, 2.056], [5.507, 6.721, 3.773], [1.695, 0.639, 0.007], [9.481, 0.905, 9.354], [2.003, 3.111, 8.93], [8.892, 8.544, 9.146], [1.515, 8.417, 9.841], [10.884, 3.034, 6.49]], "La": [[3.784, 6.176, 7.727], [8.612, 6.479, 1.61], [6.454, 0.622, 3.794], [1.148, 5.146, 3.772]], "O": [[9.804, 4.092, 5.092], [2.263, 10.26, 1.671], [9.551, 1.757, 7.418], [7.075, 4.759, 6.925], [3.959, 6.309, 0.307], [7.281, 10.429, 2.058], [5.566, 2.551, 7.258], [3.141, 1.717, 9.903], [5.046, 3.473, 0.375], [4.227, 10.368, 3.481], [4.713, 8.739, 6.786], [9.875, 10.186, 8.2], [1.72, 1.999, 7.214], [6.595, 2.742, 2.465], [9.569, 8.645, 1.626], [3.783, 3.998, 8.846], [0.297, 10.0, 0.085], [2.102, 8.103, 5.923], [10.796, 6.509, 5.973], [3.545, 3.92, 6.063], [7.901, 7.385, 10.408], [3.308, 10.859, 6.109], [6.949, 5.245, 0.173], [7.591, 1.031, 8.574], [3.658, 7.392, 3.711], [10.585, 1.216, 5.333], [5.791, 6.447, 8.951], [9.412, 4.259, 7.549], [7.684, 10.508, 5.724], [5.188, 4.731, 3.56], [6.363, 7.136, 1.999], [7.323, 2.718, 5.226], [3.642, 1.488, 1.754], [7.888, 5.411, 4.028], [8.645, 4.074, 1.602], [2.049, 10.339, 9.24], [0.25, 5.502, 1.583], [1.324, 3.032, 4.808], [0.649, 1.748, 1.362], [5.425, 9.065, 10.641], [10.569, 3.443, 2.87], [0.402, 1.771, 9.661], [5.241, 6.09, 5.756], [10.58, 9.199, 5.698], [8.81, 6.671, 8.022], [1.624, 6.237, 9.506], [10.759, 7.811, 8.972], [9.672, 4.947, 10.142], [7.04, 3.463, 9.265], [6.201, 1.365, 10.769], [7.204, 9.182, 8.264], [3.175, 8.197, 8.746], [4.573, 2.295, 4.295], [5.792, 8.696, 4.522], [2.759, 4.469, 2.193], [1.025, 4.429, 7.654], [8.033, 7.538, 5.679], [8.995, 1.89, 0.247], [8.514, 10.24, 10.431], [2.137, 0.873, 3.842], [1.634, 7.7, 0.802], [10.699, 10.561, 2.878], [0.652, 7.71, 3.746], [8.948, 1.435, 3.088], [4.964, 0.294, 8.675], [1.352, 3.942, 10.666]], "Si": [[3.123, 0.29, 2.679], [0.563, 7.905, 5.401]]}}, "run_times": ["melt and quench on the learned potential PET-MAD-S 1.6 (with VASP's single points, to correct its pressure), 6 runs (97 to 102 atoms): 5,794 to 7,443 s each on 4 vCPUs (AMD EPYC).", "r²SCAN+rVV10 relaxation in VASP, 6 runs (97 to 102 atoms): 639 to 1,942 s each on 16 vCPUs (AMD EPYC).", "r²SCAN response to a field in VASP, 4 runs (97 to 102 atoms): 2,532 to 3,478 s each on 16 vCPUs (AMD EPYC).", "r²SCAN+rVV10 force constants in VASP, 4 runs (97 to 102 atoms): 809 to 1,125 s each on 16 vCPUs (AMD EPYC).", "r²SCAN+rVV10 elastic constants in VASP, 6 runs (97 to 102 atoms): 1,278 to 2,686 s each on 16 vCPUs (AMD EPYC, Intel Xeon).", "HSE06 levels in VASP, 4 runs (97 to 102 atoms): 297 to 507 s each on 16 vCPUs (AMD EPYC).", "r²SCAN optical spectrum in VASP, 4 runs (97 to 102 atoms): 771 to 1,336 s each on 16 vCPUs (AMD EPYC)."]}